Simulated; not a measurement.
{"formula": "CrSeS", "space_group": "R3m", "property": "band gap", "method": {"name": "HSE06, without phonons or spin–orbit coupling", "program": "dft", "known_error": "In our tests HSE06 left no gap in two magnets that are measured to have one of about 1 eV or more."}, "notes": ["The calculation keeps the crystal's symmetry, so it could miss a gap that needs orbitals or charges to order, or atoms to pair.", "The remaining notes are on the crystal's structure and ground state.", "Without a U, r²SCAN+rVV10 can turn an insulating sulfide or selenide with moments into a metal, as r²SCAN did GaV₄S₈ in our tests, though most such metals had no gap in HSE06 either.", "r²SCAN+rVV10 can give a metal moments that are too large, or that the real one lacks, and can choose the wrong order."], "structure": {"cell": {"a": 3.383, "c": 17.74}, "sites": [["Cr", "3a", 0, 0, 0], ["Se", "3a", 0, 0, 0.2433], ["S", "3a", 0, 0, 0.7374]], "relaxed_in": "r²SCAN+rVV10", "starting_structure": "a calculated one from the Alexandria database"}, "values": {"band_gap_eV": 0.0}, "ground_state": {"method": "r²SCAN+rVV10", "program": "dft", "energy_above_hull_meV_per_atom": 120, "band_gap_eV": 0.0, "magnetic_order": "ferromagnetic"}, "notes_on_the_results": {"notes": ["Neither spin has a gap at the Fermi level in HSE06.", "The remaining notes are on the crystal's structure and ground state.", "The crystal's relaxation began in space group Cm with 3 atoms in the primitive cell, and ended within 0.03 Å of the higher symmetry of space group R3m."]}, "run_times": {"this_property": ["HSE06 single point with band energies, 2 runs (3 atoms, 256 k-points, bands at 4 k-points, spin-polarised): 19 to 24 s each on 16 vCPUs.", "PBEsol+U single point, 6 runs (3 atoms, 42 k-points, spin-polarised): 4 to 6 s each on 4 vCPUs (Intel Xeon), summing to 27 s.", "PBEsol+U search for the lowest filling of the orbitals (3 atoms, 42 k-points, spin-polarised, light settings): 4 s on 4 vCPUs (Intel Xeon).", "Together these used 14 vCPU-minutes."]}}